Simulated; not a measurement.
{"material": "AlN with Be on 12.5% of the cation sites and Si on 12.5% of the cation sites, stress-free", "wanted": "its permittivity, stiffness and piezoelectric constants", "series": ["AlN with 6 X on cation sites and 6 Si on cation sites, in a cell of 48 formula units, stress-free: the element X changes", "AlN with 6 Be on cation sites and 6 X on cation sites, in a cell of 48 formula units, stress-free: the element X changes", "AlN with n Be on cation sites and n Si on cation sites, in a cell of 48 formula units, stress-free: the number n changes"], "method": "Plane-wave PAW DFT in our DFT code, at 0 K, in a neutral periodic cell of 48 formula units, Al36Be6Si6N48, with a smooth cutoff centred at 570 eV (510 in HSE06). Structures were searched with the learned potential PET-MAD, and relaxed on the forces of r²SCAN+rVV10. The cations are in one fixed quasi-random arrangement. The cell's a and c are relaxed, and it keeps its hexagonal shape. Values in r²SCAN, PBEsol, LDA and HSE06 are each relaxed again in that functional, on its own lattice. Gaps are between the last filled and the first empty level on four k-points that include Γ, after a search for lower electronic states. Optical permittivities and Born charges are by perturbation theory, on k-points that our DFT code refines. The ions' harmonic response, the stiffness and the Berry phases are by finite differences on the k-point (¼, ¼, ¼), and in HSE06 on those four points.", "definitions": "Permittivities are relative and at fixed strain, stiffnesses are at fixed field, and piezoelectric constants are the proper ones. All are those of one domain, with no part from moving walls, hopping defects or a change of phase. Axis 3 is c, from a cation to the anion that it bonds along c, and the tensors are averaged about it. d33f = e33/C33 and e31f = e31 − e33·C13/C33 are a clamped film's, kt² = e33²/(e33² + ε₀·ε33·C33), and the sound speed is the longitudinal one at open circuit. The effective polar frequency is that at which one vibration with all the Born charges' strength would give the ions' part of the permittivity. The shifts are means along axis 3, for a field or a strain along it, and linearity is tested only there. Coordinations are Hoppe's effective ones.", "known_errors": ["Mean errors of r²SCAN+rVV10 against measurements at room temperature, with marks that were set beforehand: undoped wurtzites' stiffness, 5% on 15 values (mark 10%); undoped wurtzites' piezoelectric constants, 17% on 6 values (mark 20%); undoped wurtzites' static permittivity, 8% on 5 values (mark 15%); AlScN's stiffness, 5% on 14 values (mark 10%) and 8% on 6 changes with doping (mark 50%); AlScN's piezoelectric constants e, 10% on 11 values (mark 20%) and 22% on 2 changes with doping (mark 50%); AlScN's piezoelectric constants d, 13% on 7 values (mark 30%); d33 in wurtzite alloys other than AlScN, 57% on 4 values (mark 30%), which misses; their gain in d33, 37% on 6 changes with doping (mark 50%); AlN alloys' coupling, 36% on 7 values (mark 30%) and 65% on 2 changes with doping (mark 50%), which misses; AlN alloys' sound speed, 6% on 5 values (mark 7%) and 20% on 3 changes with doping (mark 50%); AlN alloys' static permittivity, 19% on 8 values (mark 20%); wurtzites' optical permittivity, 12% on 11 values (mark 10%) and 37% on 5 changes with doping (mark 50%), which misses.", "For AlN and its alloys alone, the sizes were off by these amounts: static permittivity −35 to +15% (9 values); constants e −13 to +24% (14 values); constants d −22 to +28% (9 values); coupling −4 to +94% (7 values); stiffness −16 to +14% (19 values); optical permittivity −6 to −3% (3 values).", "Most alloys' measured values are films' or resonators', and laboratories differ by up to about half, so that error may not all be the method's. Strained films, GaN's piezoelectric constants and hosts other than AlN, GaN and ZnO weren't checked against measurements.", "Against denser k-meshes, in three alloys, the semilocal permittivities, stiffnesses and e33 moved by 0.2% at most, and the shears' e by under 2%.", "In 8 polar cells VASP, along our DFT code's patterns of shifts, differed on average by 12.6% in the ions' part of ε33, 1.2% in e33 and 0.3% in C33.", "In 12 nitride alloys, the standard deviation between two or three quasi-random arrangements was 0 to 8% in e33, 1 to 12% in d33f and 0 to 5% in ε33."], "phases": {"wurtzite": {"static_permittivity_33": {"r²SCAN+rVV10": 9.96, "r²SCAN": 10.02, "PBEsol": 10.57, "LDA": 10.27, "HSE06": 9.95}, "static_permittivity_11": {"r²SCAN+rVV10": 8.41, "r²SCAN": 8.45, "PBEsol": 8.9, "LDA": 8.67, "HSE06": 8.38}, "optical_permittivity_33": {"r²SCAN+rVV10": 4.48, "r²SCAN": 4.46, "PBEsol": 4.89, "LDA": 4.79, "HSE06": 4.39}, "optical_permittivity_11": {"r²SCAN+rVV10": 4.27, "r²SCAN": 4.25, "PBEsol": 4.63, "LDA": 4.54, "HSE06": 4.2}, "e33_C_per_m2": {"r²SCAN+rVV10": 1.26, "r²SCAN": 1.18, "PBEsol": 1.4, "LDA": 1.49, "HSE06": 1.28}, "e31_C_per_m2": {"r²SCAN+rVV10": -0.5, "r²SCAN": -0.48, "PBEsol": -0.56, "LDA": -0.59, "HSE06": -0.51}, "e15_C_per_m2": {"r²SCAN+rVV10": -0.25, "r²SCAN": -0.23, "PBEsol": -0.3, "LDA": -0.32, "HSE06": -0.26}, "d33_pm_per_V": {"r²SCAN+rVV10": 4.3, "r²SCAN": 4.1, "PBEsol": 5.3, "LDA": 5.4, "HSE06": 4.5}, "d31_pm_per_V": {"r²SCAN+rVV10": -1.7, "r²SCAN": -1.7, "PBEsol": -2.2, "LDA": -2.2, "HSE06": -1.8}, "d15_pm_per_V": {"r²SCAN+rVV10": -2.0, "r²SCAN": -1.9, "PBEsol": -2.6, "LDA": -2.7, "HSE06": -2.1}, "d33f_pm_per_V": {"r²SCAN+rVV10": 3.32, "r²SCAN": 3.15, "PBEsol": 4.0, "LDA": 4.04, "HSE06": 3.43}, "e31f_C_per_m2": {"r²SCAN+rVV10": -0.85, "r²SCAN": -0.8, "PBEsol": -0.98, "LDA": -1.04, "HSE06": -0.88}, "thickness_coupling_kt2_percent": {"r²SCAN+rVV10": 4.5, "r²SCAN": 4.0, "PBEsol": 5.7, "LDA": 6.2, "HSE06": 4.8}, "C33_GPa": {"r²SCAN+rVV10": 378, "r²SCAN": 375, "PBEsol": 351, "LDA": 368, "HSE06": 374}, "C11_GPa": {"r²SCAN+rVV10": 412, "r²SCAN": 409, "PBEsol": 383, "LDA": 401, "HSE06": 410}, "C12_GPa": {"r²SCAN+rVV10": 135, "r²SCAN": 132, "PBEsol": 132, "LDA": 139, "HSE06": 136}, "C13_GPa": {"r²SCAN+rVV10": 105, "r²SCAN": 103, "PBEsol": 105, "LDA": 111, "HSE06": 108}, "C44_GPa": {"r²SCAN+rVV10": 124, "r²SCAN": 125, "PBEsol": 113, "LDA": 118, "HSE06": 125}, "sound_speed_along_c_km_per_s": {"r²SCAN+rVV10": 11.01, "r²SCAN": 10.97, "PBEsol": 10.71, "LDA": 10.88, "HSE06": 10.96}, "gap_eV": {"r²SCAN+rVV10": 4.17, "r²SCAN": 4.18, "PBEsol": 3.47, "LDA": 3.63, "HSE06": 4.97}, "lattice_constants_A": {"r²SCAN+rVV10": [3.053, 4.9], "r²SCAN": [3.057, 4.907], "PBEsol": [3.061, 4.907], "LDA": [3.037, 4.868], "HSE06": [3.053, 4.894]}, "what_explains_them_in_r²SCAN+rVV10": {"c_over_a": 1.605, "mean_u": 0.3815, "least_and_most_buckling_of_a_column_A": [0.52, 0.7], "volume_per_cation_site_A3": 19.78, "density_g_per_cm3": 3.264, "by_element": {"Al": {"coordination": 3.9, "bond_A": 1.878, "bader_charge_e": 2.5, "born_charge_11_33_e": [2.55, 2.72], "shift_against_N_pm_per_MV_per_cm": 0.22, "shift_against_N_pm_per_percent_of_strain": 0.94}, "Si": {"coordination": 3.9, "bond_A": 1.766, "bader_charge_e": 3.16, "born_charge_11_33_e": [3.09, 3.27], "shift_against_N_pm_per_MV_per_cm": 0.18, "shift_against_N_pm_per_percent_of_strain": 0.69}, "Be": {"coordination": 3.8, "bond_A": 1.8, "bader_charge_e": 1.73, "born_charge_11_33_e": [1.79, 1.84], "shift_against_N_pm_per_MV_per_cm": 0.3, "shift_against_N_pm_per_percent_of_strain": -0.39}, "N": {"coordination": 3.9, "bond_A": 1.851, "bader_charge_e": -2.49, "born_charge_11_33_e": [-2.52, -2.67]}}, "largest_shear_stress_that_the_held_shape_leaves_GPa": 0.2, "effective_polar_frequency_11_33_per_cm": [660, 607], "ions'_part_of_the_permittivity_33": {"linear": 5.48, "between fields of ±1 MV/cm": 5.48}, "with_the_ions_clamped": {"e33_C_per_m2": -0.46, "C33_GPa": 497}, "ions'_part_of_e33_C_per_m2": {"linear": 1.72, "between strains of ±0.5%": 1.72}}}}, "changes": {"from": "AlN, stress-free", "the wurtzite phase's static permittivity along c": {"r²SCAN+rVV10": 0.81, "r²SCAN": 0.85, "PBEsol": 0.78, "LDA": 0.74, "HSE06": 0.8, "methods_agree_on_the_sign": "yes"}, "the wurtzite phase's e33, in C/m²": {"r²SCAN+rVV10": -0.25, "r²SCAN": -0.28, "PBEsol": -0.19, "LDA": -0.15, "HSE06": -0.25, "methods_agree_on_the_sign": "yes"}, "the wurtzite phase's d33 with its plane clamped, in pm/V": {"r²SCAN+rVV10": -0.6, "r²SCAN": -0.66, "PBEsol": -0.48, "LDA": -0.39, "HSE06": -0.59, "methods_agree_on_the_sign": "yes"}, "the wurtzite phase's thickness coupling kt², in %": {"r²SCAN+rVV10": -2.3, "r²SCAN": -2.4, "PBEsol": -1.9, "LDA": -1.7, "HSE06": -2.3, "methods_agree_on_the_sign": "yes"}, "the wurtzite phase's C33, in GPa": {"r²SCAN+rVV10": -6, "r²SCAN": -9, "PBEsol": -3, "LDA": -3, "HSE06": -7, "methods_agree_on_the_sign": "yes"}}, "r²SCAN+rVV10_structure_of_the_wurtzite_phase": {"cell_A": [[9.16, 0.0, 0.0], [0.0, 10.577, 0.0], [0.0, 0.0, 9.8]], "fractional_positions": {"Al": "0.9996 0.9963 0.9985; 0.1740 0.2449 0.9935; 0.0028 0.1663 0.2502; 0.1683 0.4137 0.2513; 0.0050 0.9984 0.5017; 0.1750 0.2416 0.5075; 0.0046 0.1654 0.7500; 0.1750 0.4150 0.7473; 0.0019 0.4986 0.9975; 0.9987 0.6670 0.2512; 0.1737 0.9217 0.2515; 0.0030 0.5017 0.5038; 0.1688 0.7547 0.5052; 0.0056 0.6694 0.7496; 0.1778 0.9197 0.7484; 0.3334 0.1610 0.2475; 0.4970 0.4149 0.2482; 0.4922 0.2445 0.5101; 0.3348 0.5011 0.9899; 0.4970 0.7575 0.9898; 0.4981 0.9224 0.2484; 0.4952 0.7571 0.5057; 0.4927 0.9242 0.7544; 0.8314 0.2478 0.9967; 0.6629 0.1655 0.2460; 0.6593 0.0012 0.5000; 0.8319 0.2460 0.5025; 0.6566 0.1687 0.7523; 0.8301 0.4159 0.7498; 0.6641 0.4966 0.9923; 0.8271 0.7549 0.9967; 0.8285 0.9207 0.2495; 0.6610 0.4981 0.5053; 0.8336 0.7533 0.5033; 0.6575 0.6642 0.7493; 0.8285 0.9198 0.7544", "Si": "0.1737 0.7527 0.9936; 0.4961 0.2448 0.9923; 0.3355 0.6624 0.2493; 0.3350 0.4990 0.5075; 0.8345 0.4166 0.2532; 0.6662 0.6654 0.2544", "Be": "0.3481 0.0023 0.0022; 0.3349 0.0031 0.5072; 0.3383 0.1650 0.7494; 0.4987 0.4107 0.7443; 0.3338 0.6697 0.7441; 0.6586 0.9981 0.0031", "N": "0.0001 0.9976 0.1915; 0.1678 0.2513 0.1884; 0.0013 0.1685 0.4409; 0.1770 0.4208 0.4446; 0.0007 0.9972 0.6935; 0.1724 0.2482 0.6958; 0.0005 0.1651 0.9433; 0.1682 0.4170 0.9408; 0.9919 0.4958 0.1955; 0.1783 0.7426 0.1844; 0.0013 0.6678 0.4399; 0.1728 0.9167 0.4402; 0.0003 0.5000 0.6930; 0.1746 0.7475 0.6924; 0.0088 0.6725 0.9501; 0.1702 0.9082 0.9456; 0.3344 0.9984 0.1802; 0.4986 0.2531 0.1781; 0.3348 0.1613 0.4362; 0.4890 0.4205 0.4396; 0.3341 0.0101 0.6856; 0.4932 0.2564 0.6963; 0.3433 0.1636 0.9416; 0.4984 0.4075 0.9425; 0.3328 0.5081 0.1891; 0.5004 0.7362 0.1956; 0.3327 0.6569 0.4308; 0.4936 0.9175 0.4383; 0.3389 0.5058 0.6828; 0.4922 0.7498 0.6935; 0.3263 0.6702 0.9384; 0.5014 0.9233 0.9469; 0.6657 0.0011 0.1860; 0.8322 0.2617 0.1936; 0.6631 0.1709 0.4372; 0.8331 0.4180 0.4323; 0.6646 0.0024 0.6898; 0.8326 0.2490 0.6927; 0.6582 0.1690 0.9473; 0.8343 0.4177 0.9420; 0.6748 0.5032 0.1975; 0.8214 0.7442 0.1941; 0.6643 0.6658 0.4327; 0.8319 0.9180 0.4407; 0.6608 0.4962 0.6922; 0.8310 0.7478 0.6941; 0.6629 0.6640 0.9426; 0.8256 0.9205 0.9456"}}, "run_times": ["one phase's search with PET-MAD, and its r²SCAN+rVV10 relaxations in our DFT code, 2 runs (96 atoms): 135 to 241 s each on 8 vCPUs (AMD EPYC, Intel Xeon).", "r²SCAN+rVV10 relaxations and responses to fields and strains, for 1 phase, in our DFT code (96 atoms): 851 s on 16 vCPUs (AMD EPYC 9755).", "the phases relaxed again in r²SCAN, in our DFT code, with steps from PET-MAD (96 atoms): 52 s on 8 vCPUs (Intel Xeon).", "r²SCAN relaxations and responses to fields and strains, for 1 phase, in our DFT code (96 atoms): 636 s on 16 vCPUs (AMD EPYC 9755).", "the phases relaxed again in PBEsol, in our DFT code, with steps from PET-MAD (96 atoms): 38 s on 8 vCPUs (Intel Xeon).", "PBEsol relaxations and responses to fields and strains, for 1 phase, in our DFT code (96 atoms): 554 s on 16 vCPUs (Intel Xeon).", "the phases relaxed again in LDA, in our DFT code, with steps from PET-MAD (96 atoms): 32 s on 8 vCPUs (AMD EPYC).", "LDA relaxations and responses to fields and strains, for 1 phase, in our DFT code (96 atoms): 436 s on 16 vCPUs (AMD EPYC).", "HSE06 relaxations and responses to fields and strains, for 1 phase, in our DFT code (96 atoms): 109 s on one H100."]}